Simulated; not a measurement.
{"property": "capture of carriers at a defect's level", "host": "4H-SiC", "formula": "SiC", "space_group": "P6_3mc", "defect": "a vacancy of C next to a vacancy of C", "symbol": "v_C–v_C", "level": "(+1/0)", "lies_on": "the quasi-cubic site of C and the quasi-cubic site of C", "series": ["Capture at the levels of v_C–v_C in 4H-SiC", "Capture at the (+1/0) level of v_C in 4H-SiC, alone and with a neighbouring defect"], "method": "Every value is calculated by DFT, and not measured, in our plane-wave PAW DFT code. Each is under its method's name: the screened hybrid HSE06; DD-r²SCAN, which is r²SCAN with a share of 1/ε∞ = 0.151 of unscreened exact exchange; the middle-range hybrid HISS; or plain r²SCAN, whose gap is too narrow. The cell has 160 sites, on r²SCAN's lattice, with a shifted 2×2×2 k-mesh and smooth cutoffs centred on 390 eV (HSE06, DD-r²SCAN, HISS and r²SCAN). Each charge's start came from a search of many sites, shapes and spins in r²SCAN and HSE06, on an earlier build. HSE06 relaxed those starts. To find two states that a downhill path joins, one charge's structure is then given the other charge and relaxed. Each method relaxed both states at those spins, and followed each along the line through the minima, with closed shells kept unpolarised. Lower electronic states were searched for at both minima's structures, and not at the other points. The points take a looser SCF tolerance than the default, which moved a test's energy by under 0.2 meV. Where the carrier leaves its orbital on the defect, the difference of the two curves is extended as a straight line. Levels have Kumagai and Oba's correction (Phys. Rev. B 89, 195205), and count from that method's own band edges. The ions beyond the cell are added, as a second vibration that a point charge displaces, to the relaxation energies, Huang–Rhys factors, light, barriers and cross-sections. Cross-sections follow Alkauskas, Yan and Van de Walle (Phys. Rev. B 90, 075202), on each method's anharmonic curves. All take HSE06's electron–phonon coupling with the bands within 26 meV of the edge, uncorrected for the cell's charge, and a point charge's Sommerfeld factor at HSE06's harmonic mean mass. That analysis is by our own code. There is no spin–orbit coupling, dispersion term, vibrational entropy or narrowing of the gap by vibrations.", "lab_check": {"result": "This kind missed most of the marks that were set before it was compared with measurements. Only its levels passed. The figures are HSE06's, mostly for Si, Ge and GaN, and no gate oxide or silicon nitride was checked.", "levels": "Passed in HSE06 and DD-r²SCAN, and missed in the other two. 55 of 57 were found, and missed by 0.13 eV on average (10% of the gap), and by up to 0.67. DD-r²SCAN's missed by 0.13, HISS's by 0.18 and r²SCAN's by 0.28. Differences within a host missed by 0.14 eV, which is 90% of their mean size, though those over 0.2 eV had the right sign in 93% of pairs. The only three in oxides (Ga₂O₃ and ZnO) were all about 0.4 eV too shallow (34 to 71% of their depth). HSE06's gaps of GaN and AlN are 8% too narrow, and the other hybrids' 5 to 16% too wide. Oxides' gaps may be further off.", "relaxation_energies": "Missed. 20 were too large by 0.17 eV on average (53% of the measured mean), as an offset and not a factor, and the other hybrids' were larger still. In GaN about 0.07 eV of that comes from how the measured ones are defined. Changes within a host were good to 28%, and those over 0.1 eV had the right sign in 96% of pairs. Ten phonon energies were 37% too low, largely as they leave out the ions beyond the cell.", "light": "Missed. All 16 energies were too low, by 0.45 eV on average (17%; DD-r²SCAN's missed by 12% and HISS's by 11%) and by up to 1.3 in ZnO, though changes over 0.2 eV within a host all had the right sign. Ten widths in GaN were within 11% on average, but their order was unreliable.", "cross_sections": "Missed badly. 30 of 44 got a value. The 16 that release under three times their relaxation energy were off by a median factor of 10, and by up to 10⁵. The other 14 were off by a median factor of about 6,000, and by up to 10¹⁰ or more, nearly all too low, as were all 7 at attractive centres.", "barriers": "Missed. The cross-sections' own had a value for only 11, which missed by 0.02 eV on average, or as much as their size. Of the 16 classical barriers on the curves, 8 were under 0.1 eV, and the rest were 0.12 to 2.3 eV. So a high barrier or a small cross-section here doesn't show that the real capture is slow."}, "known_error": "A random sample, of 69 levels of 25 defects, was repeated in HSE06 in a cell about twice as large, at one k-point. In gaps over 2 eV the levels moved by 0.3% of the gap on average, the relaxation energies by 1.5% of their mean and the barriers by 5% of theirs. In narrower gaps those were 1.3%, 7% and 27%, the last mostly in a few cases. Cross-sections typically moved under twofold, but at worst by over 10⁵ (in Ge). By the later, fuller set of those repeats, about one in nine distances between the minima, and one in seven Huang–Rhys factors, moved by 10% or more. Searching 26 crossings in all coordinates changed their barriers by about 20% of their mean, and lowered 5 by over 0.1 eV. In a small cell, VASP's HSE06 repeated 172 sums of the two relaxation energies to 0.3% of their mean in the wider gaps, and to 0.5% in the narrower. In one more it ended in another electronic state, and was 55% higher. A barrier that rests on an extended curve is rough. Searching 61 defects again, with three times the random moves, found a lower state at 7 of their 183 stable charges (4%).", "definitions": "Q is the mass-weighted distance along the straight line from the higher charge's minimum (x = 0) to the lower's (x = 1). A charge's relaxation energy is its energy at the other's structure above its own minimum. Its phonon energy is from the cell's curvature along Q about that minimum, and its Huang–Rhys factor counts the phonons in its relaxation. A barrier on the curves is the least classical energy at which the two states meet, with the carrier at its band's edge. Tunnelling or a crossing off the line can make a real activation energy far lower, and a repulsive centre's field adds to it. Marcus's is (released − λ)²/4λ, for the mean relaxation energy λ, where the two are within twofold. A capture is inverted if it releases more than the final charge's relaxation energy. Light's energies are vertical ones, between the level and that band's edge. They're given where they lie in the gap and both charges keep the carrier on the defect, and don't show that it glows. A width is at half height, for a Gaussian. It takes one vibration along the line for all those in the cell, and so is narrower than they would give wherever soft and stiff ones both take part. A cross-section is for direct capture by many phonons alone, into one final structure, and is the coefficient over √(3kT/m), with the density-of-states mass. It leaves out capture through excited or hydrogen-like states, other vibrations, Auger capture and light, so a real one can be far larger. The carrier is taken to be in its band, though many oxides trap holes by themselves. A host's atom between the sites, with an empty site beside it, has sometimes just swung aside by about 1 Å, with its bonds whole. A small v is a vacancy.", "band_gap_eV": {"HSE06": 3.14, "DD-r²SCAN": 3.5, "HISS": 3.68, "r²SCAN": 2.61}, "level_above_valence_band_eV": {"HSE06": 1.68, "DD-r²SCAN": 1.85, "HISS": 2.02, "r²SCAN": 1.31}, "distance_between_the_minima_u½Å": {"HSE06": 1.23, "DD-r²SCAN": 1.3, "HISS": 1.34, "r²SCAN": 1.24}, "longest_move_of_an_atom_Å": {"HSE06": 0.17, "DD-r²SCAN": 0.19, "HISS": 0.2, "r²SCAN": 0.18}, "part_of_each_relaxation_energy_from_ions_beyond_the_cell_eV": 0.09, "states": [{"charge": 1, "net_spin_μB": 1, "structure_in_HSE06": "A 4-fold site of C is empty. A 4-fold site of C is empty. The two empty sites are 3.08 Å apart. Of the host's other atoms, these have drawn together: Si–Si from 3.08 to 2.38 Å.", "relaxation_energy_eV": {"HSE06": 0.47, "DD-r²SCAN": 0.5, "HISS": 0.55, "r²SCAN": 0.45}, "phonon_energy_meV": {"HSE06": 45, "DD-r²SCAN": 45, "HISS": 46, "r²SCAN": 44}, "Huang_Rhys_factor": {"HSE06": 9.1, "DD-r²SCAN": 9.9, "HISS": 11.0, "r²SCAN": 8.9}}, {"charge": 0, "net_spin_μB": 0, "structure_in_HSE06": "A 4-fold site of C is empty. A 4-fold site of C is empty. The two empty sites are 3.08 Å apart. Of the host's other atoms, these have drawn together: Si–Si from 3.08 to 2.33 Å, Si–Si from 3.08 to 2.44 Å and Si–Si from 3.08 to 2.44 Å.", "relaxation_energy_eV": {"HSE06": 0.5, "DD-r²SCAN": 0.54, "HISS": 0.59, "r²SCAN": 0.48}, "phonon_energy_meV": {"HSE06": 51, "DD-r²SCAN": 51, "HISS": 51, "r²SCAN": 49}, "Huang_Rhys_factor": {"HSE06": 8.9, "DD-r²SCAN": 9.7, "HISS": 10.0, "r²SCAN": 8.6}}], "electron_capture": {"reaction": "v_C–v_C(+1) + e⁻ → v_C–v_C(0)", "centre": "attractive", "energy_released_eV": {"HSE06": 1.46, "DD-r²SCAN": 1.66, "HISS": 1.66, "r²SCAN": 1.3}, "barrier_rests_on_an_extended_curve_in": "HSE06, DD-r²SCAN and HISS", "barrier_on_the_curves_eV": {"r²SCAN": "not found, as too few points count"}, "Marcus's_barrier_eV": {"HSE06": 0.48, "DD-r²SCAN": 0.62, "HISS": 0.53, "r²SCAN": 0.38}, "emitted_light_eV": {"HSE06": 0.95, "DD-r²SCAN": 1.11, "HISS": 1.07, "r²SCAN": 0.82}, "its_width_at_0_K_eV": {"HSE06": 0.4, "DD-r²SCAN": 0.41, "HISS": 0.43, "r²SCAN": 0.38}, "absorbed_light_that_frees_the_carrier_eV": {"HSE06": 1.93, "DD-r²SCAN": 2.16, "HISS": 2.2, "r²SCAN": 1.75}, "doubts_on_the_cross_section": "An attractive centre often captures much faster through its hydrogen-like states.", "direct_multiphonon_cross_section_at_300_K_cm²": {"HSE06": 5.7e-19, "DD-r²SCAN": 7.2e-20, "HISS": 9.5e-20}, "its_range_among_the_hybrids_in_decades": 0.9, "in_HSE06": {"coupling_eV_per_u½Å": 0.0075, "coupling_taken_at": "v_C–v_C(0)", "Sommerfeld_factor_at_300_K": 9.5, "coefficient_at_300_K_cm³_per_s": 1.1e-11, "cross_section_cm²": {"150 K": 4.5e-19, "450 K": 1.2e-18}, "its_activation_energy_near_300_K_eV": 0.03}}, "hole_capture": {"reaction": "v_C–v_C(0) + h⁺ → v_C–v_C(+1)", "centre": "neutral", "energy_released_eV": {"HSE06": 1.68, "DD-r²SCAN": 1.85, "HISS": 2.02, "r²SCAN": 1.31}, "barrier_rests_on_an_extended_curve_in": "DD-r²SCAN and HISS", "Marcus's_barrier_eV": {"HSE06": 0.73, "DD-r²SCAN": 0.84, "HISS": 0.93, "r²SCAN": 0.38}, "emitted_light_eV": {"HSE06": 1.21, "DD-r²SCAN": 1.34, "HISS": 1.48, "r²SCAN": 0.86}, "its_width_at_0_K_eV": {"HSE06": 0.39, "DD-r²SCAN": 0.39, "HISS": 0.41, "r²SCAN": 0.37}, "absorbed_light_that_frees_the_carrier_eV": {"HSE06": 2.19, "DD-r²SCAN": 2.39, "HISS": 2.61, "r²SCAN": 1.79}, "doubts_on_the_cross_section": "In HSE06 the capture releases over three times its relaxation energy, where one vibration gives far too little, and other routes usually take over.", "direct_multiphonon_cross_section_at_300_K_cm²": {"HSE06": 4.8e-21, "DD-r²SCAN": 3.8e-22, "HISS": 5.4e-23, "r²SCAN": 1.3e-18}, "its_range_among_the_hybrids_in_decades": 1.9, "in_HSE06": {"coupling_eV_per_u½Å": 0.026, "coupling_taken_at": "v_C–v_C(+1)", "Sommerfeld_factor_at_300_K": 1.0, "coefficient_at_300_K_cm³_per_s": 4.4e-14, "cross_section_cm²": {"150 K": 3.5e-21, "450 K": 1e-20}, "its_activation_energy_near_300_K_eV": 0.03}}, "agreement_between_methods": {"the_level_lies": {"in the gap's upper half": "HSE06, DD-r²SCAN, HISS and r²SCAN"}, "the_lower_barrier_on_the_curves_is": {"the electron's": "HSE06, DD-r²SCAN and HISS"}, "the_electron's_capture_is": {"inverted": "HSE06, DD-r²SCAN, HISS and r²SCAN"}, "the_hole's_capture_is": {"inverted": "HSE06, DD-r²SCAN, HISS and r²SCAN"}, "range_of_λ_among_the_hybrids_as_percent_of_its_mean": 15}, "atoms_in_HSE06": {"orbital_that_takes_the_carrier": "By Löwdin's projections at x = 0.5 and one k-point, which can make like atoms differ, it has 24% on Si2 (mostly p), 20% on Si4 (mostly p), 8% on Si1 (mostly p), 7% on C1 (mostly p) and 7% on C2 (mostly p), and 6% on the half of the atoms that is furthest from the defect.", "bonds_and_near_distances_that_change_most_Å_from_+1_to_0": ["Si1–Si2 2.642 → 2.441", "Si4–Si1 2.623 → 2.436", "Si1–C1 2.032 → 2.152", "Si1–C2 2.009 → 2.123", "Si7–Si4 3.251 → 3.169", "Si7–Si2 3.219 → 3.146", "Si5–Si1 3.859 → 3.916", "Si7–Si1 2.376 → 2.327", "C3–Si2 1.910 → 1.956"], "shortest_distances_between_a_vacancy's_neighbours_Å": ["Si–Si 2.38 → 2.33 (3.08 in the perfect crystal)", "Si–Si 2.62 → 2.44 (3.08 in the perfect crystal)", "Si–Si 2.64 → 2.44 (3.08 in the perfect crystal)", "Si–Si 3.10 → 3.10 (3.08 in the perfect crystal)", "Si–Si 3.13 → 3.12 (3.08 in the perfect crystal)", "Si–Si 3.13 → 3.15 (3.08 in the perfect crystal)"], "columns": "atom | place at x = 0, in Å from the defect's middle | move to x = 1, in Å | moments at x = 0 and 1, in μB", "nearest_atoms": ["Si1 | -0.30 1.00 0.51 | 0.15 -0.01 -0.08 | 0.12 0.00", "Si2 | 2.26 0.37 0.70 | -0.07 0.02 0.04 | 0.21 0.00", "Si3 | 0.78 -2.28 0.62 | 0.01 0.00 0.01 | 0.01 0.00", "Si4 | 0.67 1.27 -1.92 | -0.05 0.03 0.05 | 0.18 0.00", "Si5 | -2.33 -2.28 0.62 | 0.02 0.01 -0.01 | 0.00 0.00", "Si6 | -0.77 -1.38 -1.95 | 0.00 0.01 -0.01 | 0.00 0.00", "Si7 | 0.66 3.16 0.73 | 0.02 -0.01 -0.02 | 0.04 0.00", "C1 | -0.68 0.50 2.44 | 0.00 0.00 0.01 | 0.04 0.00", "C2 | -2.20 1.38 -0.02 | 0.01 -0.01 -0.01 | 0.04 0.00", "C3 | 3.78 1.32 0.01 | -0.01 -0.01 0.01 | 0.01 0.00"]}, "curves_in_HSE06": {"columns": "x | Q in u½Å | the cell's energy in eV above its own minimum, of v_C–v_C(+1) | of v_C–v_C(0). Brackets mark a point that the curve leaves out, as one charge's electrons are changing their state there or before it, and a dash one that wasn't obtained.", "points": ["-3.25 | -3.99 | 2.743 | –", "-2.34 | -2.88 | 1.362 | –", "-1.29 | -1.59 | 0.558 | (1.546)", "-0.61 | -0.75 | 0.135 | (0.969)", "0.00 | 0.00 | 0.000 | 0.415", "0.25 | 0.31 | 0.024 | 0.241", "0.50 | 0.61 | 0.095 | 0.111", "0.75 | 0.92 | 0.214 | 0.029", "1.00 | 1.23 | 0.382 | 0.000", "1.56 | 1.91 | 0.936 | 0.156", "2.08 | 2.56 | 1.681 | 0.622", "2.59 | 3.18 | 2.648 | 1.420", "3.11 | 3.81 | (3.935) | 2.619"]}, "host_crystal": {"primitive_cell_Å": ["3.0779 0.0000 0.0000", "-1.5390 2.6655 0.0000", "0.0000 0.0000 10.0772"], "supercell_matrix": [[0, 4, 0], [2, -1, -1], [-5, -2, 0]], "nearest_image_Å": 12.3, "means_over_directions_in_r²SCAN": {"optical_permittivity": 6.64, "static_permittivity": 10.0, "mean_longitudinal_optical_phonon_meV": 121}, "masses_of_one_band_and_valley_in_HSE06": {"electron": {"density_of_states": 0.35, "harmonic_mean": 0.34}, "hole": {"density_of_states": 1.6, "harmonic_mean": 0.68}}}, "run_times": ["HSE06 relaxation and search for lower electronic states in our DFT code, 3 runs (158 atoms): 22 to 30 s each on one H200.", "HSE06 in our DFT code: both charges' relaxations, the points of both curves, and the searches for lower electronic states (158 atoms): 157 s on one H200.", "HSE06 relaxation of the perfect supercell, and band edges in the primitive cell, in our DFT code (160 atoms): 12 s on one H200.", "HSE06 electron–phonon couplings with the band edges in our DFT code (158 atoms): 93 s on one H200.", "DD-r²SCAN in our DFT code: both charges' relaxations, the points of both curves, and the searches for lower electronic states (158 atoms): 256 s on one H200.", "DD-r²SCAN relaxation of the perfect supercell, and band edges in the primitive cell, in our DFT code (160 atoms): 15 s on one H100.", "HISS in our DFT code: both charges' relaxations, the points of both curves, and the searches for lower electronic states (158 atoms): 297 s on one H200.", "HISS relaxation of the perfect supercell, and band edges in the primitive cell, in our DFT code (160 atoms): 33 s on one H200.", "r²SCAN in our DFT code: both charges' relaxations, the points of both curves, and the searches for lower electronic states (158 atoms): 571 s on 32 vCPUs (AMD EPYC).", "r²SCAN relaxation of the perfect supercell, and band edges in the primitive cell, in our DFT code (160 atoms): 17 s on 32 vCPUs (AMD EPYC)."]}